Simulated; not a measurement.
{"formula": "Rb2CeCrO4", "space_group": "P-3m1", "property": "magnetic ground state among collinear orders", "method": {"name": "r²SCAN+U (U = 1 eV on Ce and 1 eV on Cr)", "program": "dft", "known_error": "On oxides and halides with a U in our tests, it told rightly whether a magnet has a net moment or is an antiferromagnet in 158 of 184, missed measured ordered moments by 0.3 μB on average, and gave an order to 10 of 11 that really have none."}, "notes": ["The moments are spins alone, and a site's is that within a sphere whose radius is about 0.4 of its atom's shortest bond.", "A label such as O1 counts that element's sites, in the structure's order.", "The polarisation is averaged over about 0.1 eV.", "The electrons with a U may settle in several states, and this is the lowest that a search found in this cell. The moment on Ce is the spin alone, without the orbital moment, which opposes the spin and is usually larger."], "caution": "Some of these results are doubtful; see the notes after them.", "values": {"magnetic_order": "ferromagnetic", "kind_of_order_is_decided_in_this_method": false, "net_moment_μB_per_formula_unit": 4.0, "magnetisation_T": 0.36, "site_moments_μB": {"Ce": 0.85, "Cr": 2.74, "O1": -0.08}, "spin_polarisation_at_fermi_level_percent": 100, "whole_band_gap_of_the_insulating_spin_eV": 3.91, "list_of_orders": [{"order": "parallel spins", "energy_meV_per_magnetic_atom": 0}, {"order": "spins opposed in none of the Cr–Cr pairs at 3.41 Å and half of the Ce–Cr pairs at 6.38 Å", "energy_meV_per_magnetic_atom": 0.1}, {"order": "Ce opposed to Cr (spins opposed in none of the Cr–Cr pairs at 3.41 Å and all of the Ce–Cr pairs at 6.38 Å)", "energy_meV_per_magnetic_atom": 0.3}]}, "structure": {"cell": {"a": 3.409, "c": 12.751}, "sites": [["Rb", "2d", "1/3", "2/3", 0.2691], ["Ce", "1a", 0, 0, 0], ["Cr", "1b", 0, 0, 0.5], ["O", "2d", "1/3", "2/3", 0.5717], ["O", "2d", "1/3", "2/3", 0.8985]], "relaxed_in": "r²SCAN+U (U = 1 eV on Ce and 1 eV on Cr)", "starting_structure": "a calculated one from the Open Quantum Materials Database"}, "ground_state": {"method": "r²SCAN+U", "program": "dft", "energy_above_hull_meV_per_atom": 175}, "notes_on_the_results": {"notes": ["By their coarse meshes of k-points, the list's energies can be several meV off.", "The magnetic order is undecided, since the lowest states are too close to rank with confidence. One of them has opposed spins and no net moment, and the values are for another.", "This is the lowest state found from ten collinear starts. The list's distances and energies, per Ce or Cr atom, are from rougher runs with fewer k-points, on the structure relaxed from parallel spins. With the full k-points, and relaxed only where that promised a gain, the best other state lies 0.1 meV per Ce or Cr atom higher. The list leaves out further states, from +9.1 up.", "It is a half-metal, with its gap in the minority spin.", "The crystal comes out as a metal with its U, which suits insulators: a U favours moments, and an order of charges or orbitals that would open a gap can be missed."]}}